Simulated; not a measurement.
{"formula": "Mg3RuIr2Sn3", "space_group": "P-62m", "property": "relaxed structure and formation energy", "method": {"name": "r²SCAN", "program": "dft", "known_error": "On alloys and other crystals with few anions or none in our tests, it missed measured formation enthalpies by 0.05 eV per atom and volumes by 1.5% on average. Its competing phases and elements may have used any of our builds. Put on one zero, their energies agreed within 0.13 meV per atom in nine of ten, but about one magnetic run in fifty ended in another state."}, "notes": ["A learned potential took the relaxation's first steps, and DFT finished it. No distortion of lower symmetry was looked for, except any that an order of spins or orbitals brings, so the crystal may be unstable against one.", "The values with spin–orbit coupling rest on a further run, with no atom moved. All the others leave it out.", "The hull is built from a list of measured and predicted phases of these elements, in the same method. Most of those were relaxed by a learned potential and then loosely by DFT, which in a few left the potential's cell as it was.", "In our tests the cohesive energies of 22 transition metals missed by 0.4 eV per atom on average, and a compound carries its elements' errors in proportion.", "The states at the Fermi level are averaged over about 0.1 eV.", "Our list of phases has no other structure of this formula, so none was compared.", "r²SCAN puts grey tin, the reference for Sn, about 0.1 eV per atom too far below white tin, the metal (against the real difference in Mehl et al., arXiv:2010.07168). So a metal's formation energy can be about 0.1 eV too high for each Sn atom, as our fit to measured intermetallics also finds, with a wide scatter. That changes its energy above the hull only where elemental Sn is a competing phase."], "structure": {"cell": {"a": 7.547, "c": 3.252}, "sites": [["Mg", "3f", 0.3853, 0, 0], ["Ru", "1a", 0, 0, 0], ["Ir", "2d", "1/3", "2/3", 0.5], ["Sn", "3g", 0.7158, 0, 0.5]], "relaxed_in": "r²SCAN", "before_relaxation": {"source": "a calculated one from the Alexandria database", "space_group": "P-62m", "cell": {"a": 7.602, "c": 3.282}, "sites": [["Mg", "3f", 0.3851, 0, 0], ["Ru", "1a", 0, 0, 0], ["Ir", "2d", "1/3", "2/3", 0.5], ["Sn", "3g", 0.7159, 0, 0.5]]}}, "values": {"formation_energy_eV_per_atom": -0.317, "energy_above_hull_meV_per_atom": 49, "cohesive_energy_eV_per_atom": 4.26, "band_gap_eV": 0.0, "states_at_fermi_level_per_eV_per_atom": 0.48, "unenhanced_sommerfeld_coefficient_mJ_per_K2_per_mol_of_atoms": 1.12, "density_g_per_cm3": 9.47, "volume_Å3_per_atom": 17.82, "magnetic_order": "none", "formation_energy_with_spin_orbit_eV_per_atom": -0.307, "band_gap_with_spin_orbit_eV": 0.0, "states_at_fermi_level_with_spin_orbit_per_eV_per_atom": 0.45, "dimensions_of_bonding": 3, "is_polar": false, "nearest_neighbours_Å": {"Ru–Sn": 2.69, "Ir–Sn": 2.72, "Mg–Ir": 2.85}, "neighbours": {"Mg": "4 Ir at 2.85 Å, 1 Ru at 2.91 Å, 6 Sn (2 at 2.98 and 4 at 3.08 Å) and 2 Mg at 3.25 Å", "Ru": "6 Sn at 2.69 Å and 3 Mg at 2.91 Å", "Ir": "3 Sn at 2.72 Å, 6 Mg at 2.85 Å and 2 Ir at 3.25 Å", "Sn": "2 Ru at 2.69 Å, 2 Ir at 2.72 Å, 6 Mg (2 at 2.98 and 4 at 3.08 Å) and 2 Sn at 3.25 Å"}, "shortest_distances_of_other_pairs_Å": {"Ru–Ru": 3.25}, "lowest_mixture_of_other_formulas": [{"formula": "Mg2IrSn", "space_group": "P6_3/mmc", "share_of_atoms": 0.635, "formation_energy_eV_per_atom": -0.452, "structure_is_from": "OQMD"}, {"formula": "IrSn2", "space_group": "Fm-3m", "share_of_atoms": 0.191, "formation_energy_eV_per_atom": -0.298, "structure_is_from": "the Materials Project"}, {"formula": "MgRu4Sn3", "space_group": "R-3m", "share_of_atoms": 0.127, "formation_energy_eV_per_atom": -0.169, "structure_is_from": "our own calculations"}, {"formula": "Ru", "share_of_atoms": 0.048}], "energy_above_that_mixture_meV_per_atom": 49}, "notes_on_the_results": {"notes": ["The formation energy is relative to hcp Mg, hcp Ru, fcc Ir and grey Sn.", "No lower state came from starting with parallel or opposed spins."]}, "run_times": {"relaxation_and_ground_state": ["The learned potential PET-MAD, first guess at the structure, which DFT may not use (9 atoms): 16 s on 4 vCPUs (AMD EPYC).", "r²SCAN single point, 10 runs: from 10 s (9 atoms, 300 k-points, light settings) to 34 s (18 atoms, 150 k-points, spin-polarised, light settings) on 4 vCPUs (AMD EPYC), summing to 2.8 min.", "r²SCAN single point, 2 runs (18 atoms, spin-polarised, light settings): 24 s (198 k-points) and 28 s (216 k-points) on 16 vCPUs (AMD EPYC).", "r²SCAN relaxation (9 atoms, 300 k-points, 5 steps): 22 s on 4 vCPUs (AMD EPYC).", "r²SCAN relaxation (9 atoms, 735 k-points, 5 steps): 13 s on 16 vCPUs (AMD EPYC).", "r²SCAN single point with band energies (9 atoms, 324 k-points, bands at 144 k-points): 10 s on 16 vCPUs (AMD EPYC).", "r²SCAN single point with density of states (9 atoms, 144 k-points, 1,152-point k-mesh for the density of states): 21 s on 4 vCPUs (AMD EPYC).", "r²SCAN+SOC single point with density of states (9 atoms, 144 k-points, 1,152-point k-mesh for the density of states): 20 s on 16 vCPUs (AMD EPYC).", "Together these used 40 vCPU-minutes."]}}